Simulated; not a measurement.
{"formula": "LaAg3Al2", "space_group": "P6/mmm", "property": "orbital make-up of the electronic states", "method": {"name": "r²SCAN, with Löwdin's projections of the states", "program": "our DFT code", "known_error": "In our tests on 61 crystals, our DFT code and VASP agreed within 0.05 eV on a centre and 1 point on a share nine times in ten, but another choice of orbitals often changes a share by 10 to 60% of itself, and typically moves a centre by 0.1 eV, or by 0.3 for an early metal's d and 0.7 for a metal's p."}, "notes": ["Our DFT code projects the states on free atoms' orbitals, made orthogonal by Löwdin's method, and our own script averages over energy, so counts and shares are approximate.", "A shell's centre is the mean energy of the middle 80% of its filled states, over all its element's atoms, and its marks are the means around their 10% and 90% points. Its count includes its share of the bonds, so a formally empty shell has one too.", "Energies are from the Fermi level, and states are counted down to −12 eV, or −17 for La 5d and Al 3p. A shell may have gaps between its marks, so its centre is a mean and needn't be a level. Weight in a distant band can pull a mark far out, and the centre too.", "Densities of states are of both spins, and are converged to about 5%, except beside narrow peaks and in dips. Those at the Fermi level are averaged over about 0.1 eV, so beside a steep edge they take in its tail.", "The rest of the states lies in shells that aren't named, such as most elements' outer s, or in no orbital, as between the atoms. Most metals' empty p shells aren't projected on, so their neighbours' counts and shares take in part of that weight.", "The d shell of La is wide enough to take in part of the neighbours' states, so its weight in the filled states and at the Fermi level can be too high.", "The f shell of La is empty in the free atom, so its count is mixed in from other states, and its weight in the filled states and at the Fermi level depends much on the projection.", "The remaining notes are on the crystal's structure and ground state.", "A real form can lie above another if it is made at high pressure or temperature. DFT can also misrank two forms, as r²SCAN puts rutile above anatase, and hcp Co above bcc."], "structure": {"cell": {"a": 5.754, "c": 4.239}, "sites": [["La", "1a", 0, 0, 0], ["Ag", "3g", 0.5, 0, 0.5], ["Al", "2c", "1/3", "2/3", 0]], "relaxed_in": "r²SCAN", "starting_structure": "a calculated one from the Materials Project"}, "values": {"filled_shells": {"La 5d": {"electrons_per_atom": 2.3, "centre_eV": -1.96, "lower_mark_eV": -6.1, "upper_mark_eV": -0.2}, "La 4f": {"electrons_per_atom": 0.1, "centre_eV": -1.87, "lower_mark_eV": -5.4, "upper_mark_eV": -0.2}, "Ag 4d": {"electrons_per_atom": 9.7, "centre_eV": -5.34, "lower_mark_eV": -6.5, "upper_mark_eV": -4.3}, "Al 3p": {"electrons_per_atom": 2.4, "centre_eV": -3.02, "lower_mark_eV": -6.4, "upper_mark_eV": -0.5}}, "states_at_the_fermi_level_per_eV_per_atom": 0.52, "mean_states_per_eV_per_atom_in_ranges_from_the_fermi_level": {"−1.5 to 0 eV": 0.44, "−0.3 to 0 eV": 0.52, "0 to 0.3 eV": 0.54, "0 to 1.5 eV": 0.47}, "shares_at_the_fermi_level_percent": {"La 5d": 37, "Al 3p": 33, "Ag 4d": 6, "La 4f": 2, "the rest": 21}, "states_at_the_fermi_level_per_eV_per_atom_of_its_element": {"La 5d": 1.17, "La 4f": 0.078, "Ag 4d": 0.064, "Al 3p": 0.52}}, "ground_state": {"method": "r²SCAN", "program": "our DFT code", "energy_above_hull_meV_per_atom": 85, "magnetic_order": "none"}, "notes_on_the_results": {"notes": ["Within 1.5 eV of the Fermi level the density of states, per eV and atom and averaged over about 0.1 eV, is highest (0.82) at the upper end of that range. Within 1.5 eV of the Fermi level it is lowest (0.24) at +0.65 eV.", "The remaining notes are on the crystal's structure and ground state.", "The crystal lies 85 meV per atom above another structure of this formula, one from the Materials Project in space group Cmmm."]}, "run_times": {"this_property": ["Our DFT code, r²SCAN single point with density of states (6 atoms, 441 k-points, 2,704-point k-mesh for the density of states): 23 s on 4 vCPUs (AMD EPYC)."]}}